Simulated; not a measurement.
{"formula": "ZrTiN2", "space_group": "R-3m", "property": "electron–phonon coupling and superconductivity", "method": {"name": "Harmonic phonons and their coupling to the electrons by linear response in r²SCAN, without spin–orbit coupling, and then the isotropic Eliashberg equations, with an assumed μ* of 0.13, the conventional value (arXiv:cond-mat/9604124), which we take at the phonons' root mean square energy", "program": "dft", "known_error": "In our tests on 39 superconductors it gave 0.3 to 5.5 times the measured transition temperature, and typically 1.3 times, on 20 its λ was typically 1.5 times the value inferred from experiment, and a few metals that hardly superconduct, or don't, got transitions of up to 12 K."}, "notes": ["The mesh of phonons stands for a supercell 12 Å wide. The electrons' smearing of 0.4 eV, with which the phonons were calculated, can hide a weak charge-density wave. For the sums over the Fermi surface, the phonons and their coupling were interpolated onto a much denser mesh.", "Our own script gets the gap at 0 K, which is Δ and not 2Δ, from the isotropic transition by Mitrović's fit, the coherence length from that gap, and the penetration depth from λ and the plasma energy, as means over directions for a crystal without defects."], "caution": "Some of these results are doubtful; see the notes after them.", "structure": {"cell": {"a": 3.129, "c": 15.261}, "sites": [["Zr", "3a", 0, 0, 0], ["Ti", "3b", 0, 0, 0.5], ["N", "6c", 0, 0, 0.2445]], "relaxed_in": "r²SCAN", "starting_structure": "a calculated one from the Materials Project"}, "values": {"electron_phonon_coupling_lambda": 0.82, "lambda_by_the_element_that_moves": {"Zr": 0.3, "Ti": 0.31, "N": 0.22}, "three_lowest_branches_share_of_lambda_percent": 46, "most_strongly_coupled_share_of_the_zone_that_gives_half_of_lambda_percent": 39, "superconducting_temperature_K": 13, "superconducting_temperature_at_other_mu_star_K": {"0.10": 16, "0.16": 9.9}, "superconducting_temperature_anisotropic_K": 14, "superconducting_temperature_by_mcmillans_formula_K": 14, "superconducting_temperature_by_allen_and_dynes_formula_K": 15, "superconducting_gap_meV": 2.1, "gap_spread_percent": 39, "london_penetration_depth_nm": 36, "coherence_length_nm": 43, "sommerfeld_coefficient_with_phonon_enhancement_mJ_per_K2_per_mol_of_formula_units": 6.6, "states_of_both_spins_at_fermi_level_per_eV_per_atom": 0.39, "plasma_energy_eV": 7.5, "root_mean_square_fermi_speed_1e6_m_per_s": 0.77, "coupling_weighted_logarithmic_mean_phonon_energy_meV": 30, "coupling_weighted_root_mean_square_phonon_energy_meV": 38, "lambda_times_mean_square_phonon_energy_meV2": 1200, "phonon_energy_below_which_half_of_lambda_lies_meV": 27, "highest_phonon_energy_meV": 69}, "ground_state": {"method": "r²SCAN", "program": "dft", "energy_above_hull_meV_per_atom": 60, "magnetic_order": "none"}, "notes_on_the_results": {"notes": ["The anisotropic transition temperature is from equations that let the gap vary over the Fermi surface, and follow the density of states away from the Fermi level. At a quarter of that temperature, the middle 90% of the states at the Fermi level have gaps of 1.67 to 2.49 meV, a spread of 39% of their mean.", "With an eighth of the points on the mesh for the Fermi surface, λ comes out 3% lower, and the transition 1.1 K lower. The full mesh's density of states is within 3% of the converged one. The phonons' own mesh wasn't refined.", "The remaining notes are on the crystal's structure and ground state.", "Learned potentials relaxed some other structures of this formula and put them higher, and DFT didn't calculate them, so one may still be lower."]}, "run_times": {"this_property": ["r²SCAN single point (4 atoms, 256 k-points): 3 s on 4 vCPUs (Intel Xeon 6975P-C).", "r²SCAN relaxation (4 atoms, 864 k-points, 4 steps): 3 s on 4 vCPUs (AMD EPYC 9R45).", "r²SCAN relaxation (4 atoms, 5,324 k-points, 4 steps): 6 s on 16 vCPUs (AMD EPYC).", "r²SCAN DFPT electron–phonon coupling with its ground state, Boltzmann resistivity and Eliashberg equations (4 atoms, 864 k-points, 32-point q-mesh, 16,384-point fine k- and q-mesh): 36 min on 16 vCPUs (AMD EPYC).", "Together these used 9.6 vCPU-hours."]}}